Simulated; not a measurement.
{"material": "amorphous Al₆₈Mg₃₂ oxide", "nominal_atomic_percent": {"Al": 29.06, "Mg": 13.68, "O": 57.26}, "how_its_cells_were_made": "The learned potential PET-MAD-S 1.6 cooled 6 melts of about 102 atoms (starting temperature 3000 to 3300 K) at 65 to 72 K/ps, with its pressure corrected to DFT's, to 45% of their starting temperature, and then to 300 K in a few ps. VASP, in r²SCAN+rVV10 without spin, then relaxed each glass's atoms and volume at 0 K. Springs kept the hot anions from pairing. So fast a quench leaves more disorder than a real glass has, and the composition may really crystallise or unmix.", "cells": 6, "density": {"method": "The volume that VASP's r²SCAN+rVV10 gave after the learned potential's quench.", "known_error": "It was 4% from the measured density (root mean square) in 45 oxide glasses and dense films.", "g_per_cm3": 3.06}, "thermal_conductivity": {"method": "Calculated by the harmonic theory of Allen and Feldman, in r²SCAN+rVV10 without spin, by our plane-wave PAW DFT code. That relaxed each cell's atoms again at its volume, to 0.003 eV/Å, and found its force constants by perturbation theory, at 500 eV and Γ. They were interpolated to 4×4×4 wavevectors, with the long-ranged forces of the Born charges. A mode's diffusivity sums its couplings to the others by the heat flux, and we gave that sum's delta function a Gaussian's standard deviation of 1.4 to 1.5 meV, which is four spacings of the lower half of the modes. The modes have Bose–Einstein statistics, and the structure is frozen at every temperature. Anharmonicity, the long free paths of sound waves, any electrons' heat and a film's interfaces are left out.", "known_error": "It usually reads low, and it failed its check on films. For about 55 bulk oxide glasses at room temperature, it gave a median 0.8 of the measured value, and 0.65 to 1.1 for eight in ten. About a quarter of those were measured as diffusivities, which we multiplied by our own heat capacities. For 19 oxide and nitride films the median was 0.8 too, but that range was 0.5 to 1.6, and it predicted the changes between one laboratory's films no better than assuming none. In–Zn and In–Ga–Zn oxides read 0.45 to 0.75, and no oxide of Hf or Zr could be checked. Other temperatures are nearly unchecked, and the cold values can be much lower still, as Si₃N₄'s was at 100 K.", "numerical_tests": "In tests on three to fourteen oxide cells each, other k-points, a higher cutoff or HSE06 moved the value at 300 K by under 2%. Twice the atoms moved Al₂O₃'s by 2%, and SiO₂'s by −1 ± 8%. VASP's force constants, with our own sum, agreed within 3% in two cells.", "cautions": ["Some of these results are doubtful; see the notes after them."], "at_300_k_w_per_m_k": 1.5, "its_standard_error_over_the_cells": 0.02, "by_cell_at_300_k_w_per_m_k": {"1": 1.52, "2": 1.48, "3": 1.5, "4": 1.56, "5": 1.45, "6": 1.5}, "thermal_diffusivity_at_300_k_mm2_per_s": 0.601, "by_temperature_w_per_m_k": {"100 K": 0.592, "150 K": 0.934, "200 K": 1.19, "250 K": 1.37, "300 K": 1.5, "400 K": 1.67, "500 K": 1.76, "600 K": 1.82}, "notes_on_the_results": {"cautions": ["In cells 1, 2 and 3, halving or doubling the Gaussian changes the value at 100 K by 11 to 13%."]}}, "minimum_thermal_conductivity": {"method": "Cahill and Pohl's formula, for comparison, with the speeds of sound from Voigt's averages of VASP's r²SCAN+rVV10 elastic constants. For those a learned potential proposed how the ions follow a strain.", "known_error": "For about 75 oxides and nitrides, the value at 300 K was a median 1.0 times the measured one, and 0.7 to 1.6 for eight in ten. Such cells' Young's moduli average about a fifth under the measured ones, so the speeds are probably a tenth low.", "longitudinal_and_transverse_speeds_km_per_s": [7.83, 4.33], "at_300_k_w_per_m_k": 1.4, "at_high_temperature_w_per_m_k": 1.9}, "thermodynamics": {"method": "Our harmonic sums over the same r²SCAN+rVV10 modes of our DFT code, at constant volume.", "known_error": "They weren't checked against measurements. They leave out anharmonicity, expansion, the glass transition and the configurational entropy.", "heat_capacity_j_per_g_k": {"100 K": 0.243, "150 K": 0.428, "200 K": 0.588, "250 K": 0.718, "300 K": 0.818, "400 K": 0.955, "500 K": 1.04, "600 K": 1.09}, "vibrational_entropy_at_300_k_j_per_k_and_mole_of_atoms": 14.0, "zero_point_energy_mev_per_atom": 86.3}, "vibrations": {"method": "Our sums over the same harmonic r²SCAN+rVV10 modes and Allen–Feldman diffusivities of our DFT code, with the cells pooled. A participation ratio is 1 where all atoms share a mode's energy equally.", "known_error": "They weren't checked against measurements. In four cells of various glasses, VASP's wavenumbers agreed within about 5 cm⁻¹ (root mean square). So small a cell describes the lowest band poorly, and overstates a localised mode's participation ratio.", "columns": ["per cent of the modes", "their mean diffusivity in mm²/s", "per cent of the conductivity at 300 K", "their mean participation ratio at Γ", "per cent of the infrared intensity at Γ, by the Born charges of every cell"], "by_wavenumber_per_cm": {"0 to 100": [2.5, 1.424, 8.7, 0.34, 0.5], "100 to 200": [11.5, 0.775, 21.3, 0.48, 2.9], "200 to 300": [15.7, 0.7, 24.3, 0.48, 6.0], "300 to 400": [15.3, 0.636, 19.4, 0.49, 9.4], "400 to 500": [13.4, 0.539, 12.5, 0.48, 13.9], "500 to 600": [11.7, 0.383, 6.5, 0.41, 16.9], "600 to 700": [9.9, 0.279, 3.3, 0.33, 16.6], "700 to 800": [9.2, 0.245, 2.1, 0.27, 18.5], "800 to 900": [7.8, 0.253, 1.5, 0.21, 10.9], "900 to 1000": [2.8, 0.231, 0.4, 0.09, 3.7], "1000 to 1100": [0.2, 0.109, 0.0, 0.02, 0.4]}}, "dielectric_response": {"method": "Perturbation theory in r²SCAN+rVV10 by our DFT code, on a shifted 2×2×2 mesh, with the ions' part from the harmonic modes at Γ. One soft mode can dominate that part in a cell, so these are medians over every cell.", "known_error": "These weren't themselves checked against measurements. In 356 oxide cells both constants were a median 2% above those of a method in VASP, whose static constant erred by about 25% against measured oxides. That one was 1.6 to 1.8 times too high for five of nine films with much La or Zr, and only 0.4 to 0.6 of the four highest measured constants, those of Nb₂O₅, SrTa₂O₆, LaLuO₃ and a bismuth borate.", "electronic_dielectric_constant": 2.78, "static_dielectric_constant": 8.71, "mean_born_charges_e": {"Al": 2.66, "Mg": 2.0, "O": -1.83}}, "run_times": ["r²SCAN+rVV10 relaxation, perturbation theory with a field and Allen–Feldman sums in our DFT code, 6 runs (98 to 103 atoms): 358 to 485 s each on 16 vCPUs (AMD EPYC)."]}